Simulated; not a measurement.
{"material": "amorphous Co₇₂Ta₁₂B₁₁Fe₅", "nominal_atomic_percent": {"B": 11.0, "Co": 72.0, "Fe": 5.0, "Ta": 12.0}, "how_its_cells_were_made": "The learned potential PET-OMat-S 1.0 cooled 4 melts of about 100 atoms (starting temperature 3500 to 4000 K) at 95 to 110 K/ps, with its pressure corrected to DFT's, to 45% of their starting temperature, and then to 300 K in a few ps. VASP, in r²SCAN at one k-point, with collinear spin from a ferromagnetic start, then relaxed each glass's atoms and volume at 0 K. So fast a quench leaves more disorder than a real glass has, and the composition may really crystallise or unmix.", "cell": "Number 1 of 4. One cell's values scatter about the glass's.", "atoms_in_the_cell": {"B": 11, "Co": 71, "Fe": 5, "Ta": 12}, "structure": {"method": "A learned potential's quench, relaxed in r²SCAN by VASP.", "cubic_cell_side_angstrom": 10.324, "positions_angstrom": {"B": [[5.67, 0.64, 7.62], [4.64, 7.86, 7.04], [4.75, 6.56, 4.54], [8.29, 2.55, 6.92], [8.19, 4.07, 9.81], [1.18, 3.64, 6.94], [1.47, 4.72, 3.86], [0.14, 8.48, 2.69], [0.59, 5.51, 1.55], [7.51, 5.89, 6.52], [1.13, 2.72, 3.06]], "Co": [[1.46, 5.6, 7.78], [5.57, 0.78, 0.81], [0.68, 1.2, 1.79], [6.04, 6.39, 7.93], [9.75, 7.03, 1.03], [3.51, 4.97, 4.47], [1.72, 9.33, 5.96], [8.18, 6.19, 9.6], [6.95, 6.74, 1.51], [5.07, 4.09, 7.98], [4.82, 2.75, 9.9], [4.97, 2.56, 2.14], [8.06, 0.69, 0.74], [9.91, 3.74, 3.84], [2.58, 7.71, 7.52], [7.69, 0.5, 7.03], [9.37, 5.72, 7.57], [4.82, 8.87, 0.96], [8.28, 4.18, 5.6], [1.01, 9.42, 8.32], [5.82, 4.78, 5.61], [10.17, 4.92, 9.89], [6.32, 7.56, 9.87], [4.5, 8.33, 8.95], [6.73, 1.1, 3.07], [2.44, 5.69, 2.36], [1.01, 3.55, 1.19], [4.23, 6.65, 0.72], [2.93, 3.53, 2.77], [6.58, 9.91, 9.33], [4.19, 8.55, 5.13], [1.11, 1.37, 9.75], [5.95, 7.79, 3.38], [3.76, 5.86, 8.84], [8.92, 6.83, 5.39], [1.88, 2.99, 4.95], [2.47, 8.21, 9.9], [10.05, 2.57, 6.01], [6.1, 9.07, 7.15], [8.94, 2.15, 2.52], [7.46, 4.35, 7.89], [7.0, 2.93, 1.09], [2.91, 2.06, 0.87], [6.88, 9.31, 1.92], [3.99, 6.17, 6.43], [6.4, 2.59, 6.37], [3.77, 9.86, 7.17], [8.51, 7.72, 2.96], [6.3, 7.24, 5.72], [0.02, 6.2, 3.36], [4.73, 10.13, 3.25], [3.15, 4.02, 6.65], [10.16, 8.6, 4.59], [9.26, 0.4, 8.86], [1.67, 7.73, 1.73], [3.21, 0.64, 5.19], [9.05, 10.04, 2.7], [0.18, 7.29, 9.13], [9.82, 10.11, 6.51], [0.41, 5.06, 5.67], [1.88, 5.94, 0.0], [9.43, 2.5, 0.15], [4.21, 1.95, 7.28], [8.2, 1.55, 4.86], [0.33, 7.58, 6.77], [3.68, 4.38, 0.68], [7.04, 3.42, 3.65], [2.14, 9.32, 3.6], [3.76, 7.71, 2.82], [5.59, 0.48, 5.52], [2.78, 9.91, 1.35]], "Fe": [[9.8, 3.29, 8.26], [2.79, 1.27, 3.05], [6.14, 4.92, 10.14], [8.3, 8.61, 0.08], [7.35, 5.87, 4.02]], "Ta": [[4.58, 2.68, 4.61], [8.57, 4.77, 1.73], [7.05, 2.12, 8.98], [7.57, 9.28, 4.83], [8.33, 8.17, 7.71], [5.25, 5.09, 2.63], [3.65, 0.48, 9.4], [2.01, 7.01, 4.78], [0.3, 9.51, 0.49], [2.31, 3.49, 9.06], [0.38, 0.82, 4.34], [1.65, 1.34, 7.18]]}}, "density": {"method": "The volume that VASP's r²SCAN gave after the learned potential's quench.", "known_error": "Against 31 measured amorphous metals it was 3% high on average, and its root-mean-square error in a change was 9%.", "g_per_cm3": 10.2}}